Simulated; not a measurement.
{"formula": "AlI3", "space_group": "P2_1/c", "property": "relaxed structure and ground state", "method": {"name": "PBEsol", "program": "dft", "in_general": "The crystal is relaxed with density functional theory in a plane-wave PAW code, using PBEsol, a GGA functional, with spin. DFT starts from a learned potential's guess (PET-MAD or PET-OMat) where that lies near the starting structure, and from the starting structure too where the guess goes far. A few collinear magnetic orders are tried wherever a moment survives, and the relaxation keeps the starting symmetry unless such an order lowers it. All this is at 0 K, for perfectly ordered crystals, without zero-point energy, spin–orbit coupling, a Hubbard U or long-range dispersion forces.", "caveats": ["Spin–orbit coupling, which is left out, may narrow this gap. In our tests on 207 iodides, pooled over methods from PBE and r²SCAN to hybrids and G₀W₀, it took 0.2 eV off the gap in the median, and up to 0.5."]}, "structure": {"cell": {"a": 9.626, "b": 6.143, "c": 11.87, "beta": 107.82}, "sites": [["Al", "4e", 0.1933, 0.0026, 0.0478], ["I", "4e", 0.0012, 0.7273, 0.3822], ["I", "4e", 0.3256, 0.2501, 0.4506], ["I", "4e", 0.3302, 0.7414, 0.7107]], "relaxed_in": "PBEsol", "starting_structure": "a measured one from the Crystallography Open Database", "before_relaxation": {"space_group": "P2_1/c", "cell": {"a": 9.591, "b": 6.069, "c": 11.902, "beta": 108.05}, "sites": [["Al", "4e", 0.1947, 0.0019, 0.0485], ["I", "4e", 0.0008, 0.7312, 0.3833], ["I", "4e", 0.3274, 0.2495, 0.4538], ["I", "4e", 0.3295, 0.7448, 0.7094]]}}, "values": {"volume_Å3_per_atom": 41.76, "density_g_per_cm3": 4.05, "formation_energy_eV_per_atom": -0.606, "band_gap_eV": 3.03, "least_direct_gap_eV": 3.05, "magnetic_order": "none"}, "measured": ["Measured at an unlisted temperature: a = 9.591 Å, b = 6.069 Å, c = 11.902 Å and β = 108.05° (Zeitschrift für Kristallographie 219, 88, 2004; COD 8104000). The relaxed volume is 1.4% larger. In the measured cell, the relaxed fractional coordinates put every atom within 0.04 Å of its measured place."], "notes_on_the_results": {"notes": ["Relaxed AlI₃: space group P2_1/c, 16 atoms in the primitive cell, 41.76 Å³ per atom, 4.05 g/cm³", "Neighbours: Al has 4 I (2 at 2.48 and 2 at 2.66 Å) [AlI₄ tetrahedron, angles 96 to 120°]. I1 has 2 Al at 2.66 Å (84° apart). I2 has 1 Al at 2.48 Å. I3 has 1 Al at 2.48 Å. The shortest Al–Al distance is 3.54 Å.", "The strongest bonds, judged by their lengths, form separate Al₂I₆ groups, and the shortest contact between those is I–I at 4.16 Å.", "Formation energy: −0.606 eV per atom, from fcc Al (space group Fm-3m) and solid I₂ (space group Cmce).", "Magnetism: no moments survive from a start with parallel spins.", "Band gap (PBEsol): 3.03 eV, indirect, from a point near k = (0.34, 0.37, 0.3) to Γ. The least direct gap is 3.05 eV, at Γ. Spin–orbit coupling, which is left out, may narrow this gap. In our tests on 207 iodides, pooled over methods from PBE and r²SCAN to hybrids and G₀W₀, it took 0.2 eV off the gap in the median, and up to 0.5. Here k is in the reciprocal axes of the conventional cell."]}, "run_times": {"this_calculation": ["PBEsol single point (16 atoms, 18 k-points, spin-polarised): 14 s on 4 vCPUs (AMD EPYC).", "PBEsol relaxation (16 atoms, 18 k-points, 8 steps): 29 s on 4 vCPUs (AMD EPYC).", "PBEsol relaxation (16 atoms, 60 k-points, 2 steps): 7 s on 16 vCPUs (AMD EPYC).", "PBEsol single point with band energies, 2 runs (16 atoms, 18 k-points): 12 s (bands at 56 k-points) and 12 s (bands at 35 k-points) on 16 vCPUs.", "PBEsol single point with band energies, 2 runs (16 atoms, 18 k-points): 15 s (bands at 15 k-points) and 22 s (bands at 30 k-points) on 4 vCPUs (AMD EPYC).", "Together these used 14 vCPU-minutes."]}}